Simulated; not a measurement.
{"defect": "C in place of O", "place": "9.9 Å from the electrode's outer plane at interface 1, in the monoclinic HfO₂", "stack": "monoclinic HfO₂(010) between TiN(001) electrodes with 7.5 more O per nm²", "series": ["C in place of O, in a stack of monoclinic HfO₂(010) between TiN(001) electrodes with 7.5 more O per nm², by its depth", "Impurities in place of O in the middle of the oxide, in a stack of monoclinic HfO₂(010) between TiN(001) electrodes with 7.5 more O per nm², by the element", "C in place of O in the middle of the oxide, for monoclinic HfO₂ between electrodes, by the electrode"], "model": "The clean cell has 304 atoms and an area of 107 Å², with sides of 10.6 and 10.7 Å. It repeats the electrode and the oxide with no vacuum, so it's a shorted capacitor with two interfaces, whose outer planes of metal are 21.9 Å apart. The electrode is 5 atomic planes of rock-salt TiN(001). It's strained by +2.5% and −3.0% in the plane, to fit the oxide, which has r²SCAN's lattice. The oxide has 8 O atoms beyond its formula for each interface. From interface 1 to 2, its planes of 8 cations have 16, 16, 16, 16, 16, 16, 16 and 16 O atoms before, between and after them. The learned potential PET-MAD annealed its faces from 2200 K, with springs that kept the electrode whole and the layers from mixing. r²SCAN took the lowest of 3 such stacks, tried 14 local disturbances on it (none of the last round lowered it by over 0.06 eV), and relaxed its atoms and period. It is one model, and a real interface has many structures.", "method": "Plane-wave PAW DFT, with waves that fade out about a cutoff of 510 eV and end at 561, a shifted 2×2×1 k-mesh and 0.2 eV of Gaussian smearing, extrapolated to none. The meta-GGA r²SCAN and the screened hybrid HSE06 each relaxed all the atoms, and the meta-GGA LAK is a single point on r²SCAN's structures. Each functional's last run had a search for lower electronic states, and a free spin unless a note says otherwise. A hybrid gives the oxide the widest gap of these, and is the least suited to the metal. The learned potential PET-MAD relaxed 26 starts at this site. r²SCAN relaxed 4 of the resulting forms, and then the lowest with its ions moved as for a higher and a lower charge. HSE06 began from r²SCAN's lowest, from any near rival of another charge, and with those moves if a level lay near the Fermi level. Before r²SCAN's lowest form was chosen, another learned potential relaxed 64 distortions of the best so far, and r²SCAN relaxed 3 of the new forms that it gave. The lattice is the clean stack's. Every formation energy includes r²SCAN's step to a 4×4×1 mesh, which is +0.03 eV. The oxide's band edges are its bulk's in the same functional, lined up by the potential at its inner atoms. The cell is neutral, so any charge on the defect comes from the electrodes, whose Fermi level sets it. Every value is for this cell's 9.4 × 10¹³ defects per cm², with no correction to a lone defect. Inside the oxide that density favours smaller charges, lowers a positive defect's levels and raises a negative one's. No value has vibrations or temperature.", "known_errors": "Against 10 measured barriers for electrons, in stacks with stoichiometric interfaces, HSE06 was 1.34 eV off on average (42% of their size), mostly too low. That failed our check, as it did no better between like cases than predicting no change. Against 8 measured barriers for electrons, in stacks with oxidised interfaces, HSE06 was 0.80 eV off on average (25% of their size), mostly too low. That failed our check, as it did no better between like cases than predicting no change. A defect's shift of the barrier had the measured sign in 9 of 9 cases in HSE06, as a median over sites, though 7 of those medians were under 0.1 eV. No formation energy or size of a shift was checked. Where this model's barriers differ from a real gate's, a defect inside the oxide can take another charge there, and its energy differs by about its charge times that. In r²SCAN, doubling the cell's area (at one k-point) lowered the formation energies of charged defects inside the oxide by 0.07 to 0.21 eV in HfO₂ (four cases, averaging 3.5% of their mean size) and by 0.4 to 0.5 eV in SiO₂ (three, 23%). It moved two in amorphous Al₂O₃ by −0.1 and +0.7 eV, the second of which had rebuilt the small cell's glass, and two at an interface by up to 0.06 eV. A harder search, from other random starts, agreed within 0.02 eV in 22 of 23 sampled cases, and lowered one O vacancy in a glass by 1.4 eV (23%). Both used only PET-MAD. Further starts from another learned potential lowered 5 of 50 cases by over 0.1 eV, by a median of 0.4 eV (19%) and up to 4.8, and the method says whether this case had those. No search annealed, so a lower form can still be missed, above all in a glass.", "notes": ["In HSE06 the spins of far atoms differ from the clean stack's, which adds noise to that energy."], "conventions": "A formation energy exchanges atoms with graphite and O₂ molecules. A solid element has its r²SCAN structure and no spin. Edges and peaks count from the Fermi level, and the near atoms' places from the defect, with z rising through the oxide from interface 1 to 2. The barrier runs from the Fermi level to the oxide's conduction edge, and HSE06's is for its own relaxed stack. The bands' shift fades towards a far electrode because the two are shorted. A peak is one in the density of Kohn–Sham states on the oxide's atoms near the defect, between −5 and +2.8 eV, and isn't a charge transition level. An orbital of both spins that lay wholly on those atoms would count as two states. The defect's charge state counts from the clean site, and is inferred from the count of electrons, the spin and the electrode's gain of Bader electrons, where those agree. Other charge states are given if they were found within 0.7 eV in r²SCAN, or 0.35 in HSE06. The electrode's gain is a tenth to four fifths of the charge, since the oxide's polarisation offsets part of it, and its outer layer can take part.", "the_site_in_the_clean_stack_in_r²SCAN": [{"atom": "O197", "bonds_angstrom": ["Hf 2.02", "Hf 2.06", "Hf 2.14"], "bader_charge": -1.34}], "formation_energy_eV": {"HSE06": 9.12, "LAK": 9.41, "r²SCAN": 9.31}, "inferred_charge_state": {"HSE06": "−1", "LAK": "−1", "r²SCAN": "−1"}, "other_charge_states_found_eV_higher": {"HSE06": {"0": 0.28}, "LAK": {"0": 0.19}, "r²SCAN": {"0": 0.1}}, "electron_barrier_of_the_clean_interface_eV": {"HSE06": 2.16, "LAK": 2.04, "r²SCAN": 1.93}, "agreement_of_the_functionals": {"formation_energy": "the same sign in all, with a spread of 0.29 eV, or 3% of its mean size"}, "relaxed_structure": {"HSE06": {"bonds_angstrom": {"C305": {"Hf181": 2.06, "Hf205": 2.1, "Hf201": 2.16}}, "largest_move_of_a_host_atom_angstrom": {"within 5 Å": 0.18, "beyond": 0.09}, "near_atoms_angstrom": {"C305": [0.0, 0.0, 0.0], "Hf181": [-0.93, 1.18, -1.42], "Hf205": [0.0, -1.7, 1.23], "Hf201": [1.71, 1.08, 0.75], "O209": [1.73, -0.62, 1.96], "O191": [0.52, 2.62, -0.34], "O186": [2.7, 0.03, -0.69], "O185": [-2.73, 0.13, -0.79], "O193": [-1.33, -2.58, -0.26], "O221": [-0.95, -0.61, 2.69], "O190": [1.35, -2.58, -0.35], "O173": [-1.1, -0.49, -2.7], "O217": [0.38, 2.01, 2.33], "O195": [-2.15, 2.54, -0.29], "O169": [0.36, 2.03, -2.87], "Hf178": [2.59, -1.67, -1.82], "O161": [1.56, -0.57, -3.2]}}, "r²SCAN": {"bonds_angstrom": {"C305": {"Hf181": 2.06, "Hf205": 2.09, "Hf201": 2.16}}, "largest_move_of_a_host_atom_angstrom": {"within 5 Å": 0.16, "beyond": 0.07}}}, "other_minima_without_the_electronic_search": {"HSE06": [{"eV_higher": 0.1, "bonded_to": "three Hf", "spin_in_the_oxide_muB": 1.0}, {"eV_higher": 0.28, "bonded_to": "three Hf and one O"}], "r²SCAN": [{"eV_higher": 0.1, "bonded_to": "three Hf", "spin_in_the_oxide_muB": 2.0}, {"eV_higher": 0.23, "bonded_to": "three Hf and one O"}, {"eV_higher": 0.29, "bonded_to": "four Hf and one O"}, {"eV_higher": 0.42, "bonded_to": "two Hf and one O"}, {"eV_higher": 0.63, "bonded_to": "three Hf and one O"}, {"eV_higher": 2.07, "bonded_to": "two O and one Hf"}]}, "electrons": {"HSE06": {"oxide_edges_nearest_the_defect_in_the_clean_stack_eV": {"valence": -3.52, "conduction": 2.16}, "those_edges_as_the_layer_of_defects_shifts_them_eV": {"valence": -3.15, "conduction": 2.54}, "peaks_that_it_adds_in_that_gap": [{"eV": -1.51, "state": "filled", "states_on_the_near_atoms": 3.0, "mostly_on": ["C305"]}, {"eV": 1.05, "state": "empty", "states_on_the_near_atoms": 0.9, "mostly_on": ["C305", "Hf181"]}], "bader_electrons_gained_by_the_electrode": -0.37, "bader_charges": {"C305": -1.51, "Hf181": 2.6, "Hf205": 2.62, "Hf201": 2.65}, "their_changes_from_the_clean_stack": {"Hf181": -0.17, "Hf205": -0.15, "Hf201": -0.13}, "spin_on_the_near_atoms_muB": 0.94, "shift_of_the_oxide's_bands_eV_by_distance_from_that_interface": {"4 Å": 0.19, "7 Å": 0.32, "11 Å": 0.37, "15 Å": 0.27, "18 Å": 0.16}}, "LAK": {"oxide_edges_nearest_the_defect_in_the_clean_stack_eV": {"valence": -2.76, "conduction": 2.04}, "those_edges_as_the_layer_of_defects_shifts_them_eV": {"valence": -2.41, "conduction": 2.39}, "peaks_that_it_adds_in_that_gap": [{"eV": -0.91, "state": "filled", "states_on_the_near_atoms": 3.3, "mostly_on": ["C305"]}, {"eV": 0.95, "state": "empty", "states_on_the_near_atoms": 0.9, "mostly_on": ["C305", "Hf181"]}], "bader_electrons_gained_by_the_electrode": -0.35, "bader_charges": {"C305": -1.54, "Hf181": 2.61, "Hf205": 2.64, "Hf201": 2.66}, "their_changes_from_the_clean_stack": {"Hf181": -0.17, "Hf205": -0.14, "Hf201": -0.12}, "spin_on_the_near_atoms_muB": 0.94, "shift_of_the_oxide's_bands_eV_by_distance_from_that_interface": {"4 Å": 0.16, "7 Å": 0.29, "11 Å": 0.35, "15 Å": 0.25, "18 Å": 0.13}}, "r²SCAN": {"oxide_edges_nearest_the_defect_in_the_clean_stack_eV": {"valence": -2.65, "conduction": 1.93}, "those_edges_as_the_layer_of_defects_shifts_them_eV": {"valence": -2.33, "conduction": 2.26}, "peaks_that_it_adds_in_that_gap": [{"eV": -0.97, "state": "filled", "states_on_the_near_atoms": 2.7, "mostly_on": ["C305", "Hf181"]}, {"eV": -0.44, "state": "filled", "states_on_the_near_atoms": 1.8, "mostly_on": ["C305", "Hf201"]}, {"eV": 0.75, "state": "empty", "states_on_the_near_atoms": 0.9, "mostly_on": ["C305", "Hf181"]}], "bader_electrons_gained_by_the_electrode": -0.34, "bader_charges": {"C305": -1.48, "Hf181": 2.56, "Hf205": 2.58, "Hf201": 2.6}, "their_changes_from_the_clean_stack": {"Hf181": -0.17, "Hf205": -0.15, "Hf201": -0.12}, "spin_on_the_near_atoms_muB": 0.94, "shift_of_the_oxide's_bands_eV_by_distance_from_that_interface": {"4 Å": 0.14, "7 Å": 0.27, "11 Å": 0.32, "15 Å": 0.23, "18 Å": 0.12}}}, "run_times": ["search of the defect's forms with the learned potential PET-MAD (304 atoms): 290 s on 16 vCPUs (Intel Xeon).", "relaxation with r²SCAN (304 atoms): 142 s on 16 vCPUs (AMD EPYC).", "single point with r²SCAN, 5 runs (304 atoms): 328 to 2,684 s each on 32 vCPUs (AMD EPYC, AMD EPYC 9755).", "relaxation with r²SCAN, 9 runs (304 atoms): 744 to 2,537 s each on 32 vCPUs (AMD EPYC, AMD EPYC 9755).", "relaxations with a learned potential, and not DFT (304 atoms): 14 s on one shared H100.", "single point with r²SCAN (304 atoms): 1,404 s on 60 vCPUs (Intel Xeon).", "single point with HSE06, 2 runs (304 atoms): 528 to 545 s each on one H200.", "relaxation with HSE06 (304 atoms): 57 s on one H200.", "run in the DFT code that needed a larger machine, 3 runs (304 atoms): 5,058 to 7,220 s each on 60 vCPUs (AMD EPYC).", "relaxation with HSE06, 3 runs (304 atoms): 140 to 795 s each on one H100.", "relaxation with HSE06, 2 runs (304 atoms): 1,397 to 2,755 s each on 60 vCPUs (AMD EPYC, Intel Xeon).", "single point with HSE06, 3 runs (304 atoms): 282 to 632 s each on one H100.", "single point with LAK, 4 runs (304 atoms): 719 to 2,741 s each on 32 vCPUs (AMD EPYC, AMD EPYC 9755)."]}